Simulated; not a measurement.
{"formula": "BiSeI", "space_group": "Pnma", "property": "the band gap in the modified Becke–Johnson potential, a semilocal stand-in for a hybrid", "method": {"name": "the mBJ potential, starting from the crystal as relaxed in r²SCAN+rVV10", "program": "VASP 6.6.1", "run_in": "mBJ", "in_general": "Tran and Blaha's potential (2009) is made for gaps. It is self-consistent on the ground state's structure and magnetic order, without spin–orbit coupling. In our tests against measured gaps, it erred by 0.2 eV without bias for 29 common s–p semiconductors, where r²SCAN was 0.55 too low. mBJ averaged 0.7 too low for wide-gap insulators, 0.4 for empty d shells and 1.3 for copper(I). Open d shells can be far off. VASP gives the potential and its levels, and our own scripts find the band edges.", "caveats": ["The authors of mBJ fitted its two parameters to the measured band gaps of 23 solids, and this crystal may have been among them."]}, "values": {"band_gap_in_mBJ_in_eV": 1.99, "excess_of_the_least_direct_gap_over_the_band_gap_in_mBJ_in_eV": 0.02}, "structure": {"cell": {"a": 8.795, "b": 4.226, "c": 10.663}, "sites": [["Bi", "4c", 0.1256, 0.25, 0.1285], ["Se", "4c", 0.3313, 0.25, 0.4511], ["I", "4c", 0.0152, 0.25, 0.6735]], "relaxed_in": "r²SCAN+rVV10", "starting_structure": "a measured one from the Crystallography Open Database"}, "notes_on_the_results": {"notes": ["Band gap in mBJ, by VASP, on the structure that r²SCAN+rVV10 gave: 1.99 eV, indirect, from a point near k = (0.01, 0, 0.43) to a point near k = (0.3, 0.01, 0.37). At their nearest, the two edges' k-points lie 0.21 Å⁻¹ apart. The least direct gap is 2.01 eV, at a point near k = (0.28, 0, 0.35). Here k is in the reciprocal axes of the conventional cell.", "The potential's strength c, which follows from the cell's mean of |∇ρ|/ρ, is 1.23. Becke and Johnson's own potential has c = 1.", "Band gap in r²SCAN+rVV10 itself, by our DFT code in the ground state: 1.81 eV, indirect, from a point near k = (0.01, 0, 0.42) to a point near k = (0.3, 0.01, 0.38)."]}, "run_times": {"this_calculation": ["VASP, mBJ ground state and band-edge search (12 atoms, 36 k-points): 7.4 min on 16 vCPUs (AMD EPYC)."]}}